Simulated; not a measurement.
{"formula": "SrLa2C", "space_group": "P-3m1", "property": "relaxed structure and formation energy", "method": {"name": "r²SCAN", "program": "dft", "known_error": "On alloys and other crystals with few anions or none in our tests, it missed measured formation enthalpies by 0.05 eV per atom and volumes by 1.5% on average. Its competing phases and elements may have used any of our builds. Put on one zero, their energies agreed within 0.13 meV per atom in nine of ten, but about one magnetic run in fifty ended in another state."}, "notes": ["A learned potential took the relaxation's first steps, and DFT finished it. No distortion of lower symmetry was looked for, except any that an order of spins or orbitals brings, so the crystal may be unstable against one.", "The states at the Fermi level are averaged over about 0.1 eV.", "Our list of phases has no other structure of this formula, so none was compared."], "structure": {"cell": {"a": 3.883, "c": 10.442}, "sites": [["Sr", "1a", 0, 0, 0], ["La", "2d", "1/3", "2/3", 0.3639], ["C", "1b", 0, 0, 0.5]], "relaxed_in": "r²SCAN", "before_relaxation": {"source": "a calculated one from the Alexandria database", "space_group": "P-3m1", "cell": {"a": 3.848, "c": 10.448}, "sites": [["Sr", "1a", 0, 0, 0], ["La", "2d", "1/3", "2/3", 0.3637], ["C", "1b", 0, 0, 0.5]]}}, "values": {"formation_energy_eV_per_atom": null, "energy_above_hull_meV_per_atom": null, "cohesive_energy_eV_per_atom": 4.42, "band_gap_eV": 0.0, "states_at_fermi_level_per_eV_per_atom": 0.91, "unenhanced_sommerfeld_coefficient_mJ_per_K2_per_mol_of_atoms": 2.15, "density_g_per_cm3": 4.6, "volume_Å3_per_atom": 34.09, "magnetic_order": "antiferromagnetic", "kind_of_order_is_decided_in_this_method": true, "net_moment_μB_per_formula_unit": 0.0, "dimensions_of_bonding": 3, "is_polar": false, "nearest_neighbours_Å": {"La–C": 2.65, "Sr–Sr": 3.88}, "neighbours": {"Sr": "6 Sr at 3.88 Å and 6 La at 4.41 Å [cuboctahedron]", "La": "3 C at 2.65 Å, 9 La (3 at 3.62 and 6 at 3.88 Å) and 3 Sr at 4.41 Å", "C": "6 La at 2.65 Å [CLa₆ octahedron, angles 86 to 94°]"}, "lowest_mixture_of_other_formulas": [{"formula": "La2C", "space_group": "R-3m", "share_of_atoms": 0.75, "formation_energy_eV_per_atom": null, "structure_is_by_analogy": true}, {"formula": "Sr", "share_of_atoms": 0.25}], "energy_above_that_mixture_meV_per_atom": null}, "notes_on_the_results": {"notes": ["The hull is built from a list of measured and predicted phases of these elements, in the same method. Most of those were relaxed by a learned potential and then loosely by DFT, which in a few left the potential's cell as it was. Unlike the crystal, the competing phases and elements weren't searched for opposed orders of spins that no one atom holds, which could lower some of them.", "Through its 3 C, La shares edges with 3 La, and corners with 9 La (La–C–La 94 to 180°). That count leaves out Sr.", "The formation energy is relative to fcc Sr (ferromagnetic in r²SCAN, unlike the real metal; the moments lower that metal by about 8 meV per Sr atom), double hcp La and graphite. The magnetic state that is counted for Sr and La may not be the lowest in this method, and a lower one would raise the formation energy.", "Each spin is spread over several atoms or lies between them. The spin density's absolute value adds up to 1.04 μB per formula unit, and the moments within atomic spheres, without their signs, to 0.04. The state that counts as parallel spins has a net moment of 0.19 μB per formula unit, though part of that state's own spin density is opposed, so that its absolute value adds up to 0.53. DFT often gives a metal weak moments that the real one lacks, so this one's may not be real."]}, "run_times": {"relaxation_and_ground_state": ["The learned potential PET-MAD, first guess at the structure, which DFT may not use (4 atoms): 13 s on 4 vCPUs (AMD EPYC).", "r²SCAN single point, 7 runs: from 7 s (4 atoms, 243 k-points, light settings) to 35 s (8 atoms, 144 k-points, spin-polarised, light settings) on 4 vCPUs (AMD EPYC), summing to 2.3 min.", "r²SCAN single point, 2 runs (8 atoms, 144 k-points, spin-polarised, light settings): 15 to 17 s each on 16 vCPUs (AMD EPYC).", "r²SCAN relaxation, 4 runs (4 atoms, 5 steps): from 15 s (2,023 k-points) to 57 s (2,023 k-points, spin-polarised) on 16 vCPUs (AMD EPYC), summing to 2.1 min.", "r²SCAN single point, 14 runs (spin-polarised): from 22 s (4 atoms, 144 k-points, light settings) to 5.1 min (8 atoms, 972 k-points) on 4 vCPUs (Intel Xeon), summing to 21 min.", "r²SCAN relaxation, 2 runs (4 atoms, spin-polarised, 4 steps): 63 s (400 k-points) and 6.4 min (2,023 k-points) on 4 vCPUs (Intel Xeon).", "r²SCAN single point with band energies (4 atoms, 2,023 k-points, bands at 235 k-points, spin-polarised): 2.2 min on 4 vCPUs (AMD EPYC).", "Together these used 2.9 vCPU-hours."]}}